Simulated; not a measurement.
{"formula": "Y2AuAl6Si4", "space_group": "R-3m", "property": "orbital make-up of the electronic states", "method": {"name": "r²SCAN, with Löwdin's projections of the states", "program": "our DFT code", "known_error": "In our tests on 61 crystals, our DFT code and VASP agreed within 0.05 eV on a centre and 1 point on a share nine times in ten, but another choice of orbitals often changes a share by 10 to 60% of itself, and typically moves a centre by 0.1 eV, or by 0.3 for an early metal's d and 0.7 for a metal's p."}, "notes": ["Our DFT code projects the states on free atoms' orbitals, made orthogonal by Löwdin's method, and our own script averages over energy, so counts and shares are approximate.", "A shell's centre is the mean energy of the middle 80% of its filled states, over all its element's atoms, and its marks are the means around their 10% and 90% points. Its count includes its share of the bonds, so a formally empty shell has one too.", "Energies are from the Fermi level, and states are counted down to −12 eV, or −17 for Y 4d, Al 3p and Si 3p. A shell may have gaps between its marks, so its centre is a mean and needn't be a level. Weight in a distant band can pull a mark far out, and the centre too.", "Densities of states are of both spins, and are converged to about 5%, except beside narrow peaks and in dips. Those at the Fermi level are averaged over about 0.1 eV, so beside a steep edge they take in its tail.", "The rest of the states lies in shells that aren't named, such as most elements' outer s, or in no orbital, as between the atoms. Most metals' empty p shells aren't projected on, so their neighbours' counts and shares take in part of that weight.", "The d shell of Y is wide enough to take in part of the neighbours' states, so its weight in the filled states and at the Fermi level can be too high.", "These states are calculated without spin–orbit coupling, which would split Au 5d."], "values": {"filled_shells": {"Y 4d": {"electrons_per_atom": 2.1, "centre_eV": -3.01, "lower_mark_eV": -7.5, "upper_mark_eV": -0.5}, "Au 5d": {"electrons_per_atom": 9.5, "centre_eV": -6.91, "lower_mark_eV": -7.7, "upper_mark_eV": -5.5}, "Al 3p": {"electrons_per_atom": 2.0, "centre_eV": -4.72, "lower_mark_eV": -9.5, "upper_mark_eV": -1.4}, "Si 3p": {"electrons_per_atom": 3.2, "centre_eV": -3.48, "lower_mark_eV": -6.3, "upper_mark_eV": -1.5}}, "states_at_the_fermi_level_per_eV_per_atom": 0.22, "mean_states_per_eV_per_atom_in_ranges_from_the_fermi_level": {"−1.5 to 0 eV": 0.22, "−0.3 to 0 eV": 0.2, "0 to 0.3 eV": 0.26, "0 to 1.5 eV": 0.42}, "shares_at_the_fermi_level_percent": {"Y 4d": 38, "Al 3p": 25, "Si 3p": 15, "Au 5d": 1, "the rest": 22}, "states_at_the_fermi_level_per_eV_per_atom_of_its_element": {"Y 4d": 0.53, "Au 5d": 0.023, "Al 3p": 0.12, "Si 3p": 0.11}}, "structure": {"cell": {"a": 4.182, "c": 50.526}, "sites": [["Y", "6c", 0, 0, 0.4343], ["Au", "3a", 0, 0, 0], ["Al", "6c", 0, 0, 0.0514], ["Al", "6c", 0, 0, 0.1852], ["Al", "6c", 0, 0, 0.3171], ["Si", "6c", 0, 0, 0.1354], ["Si", "6c", 0, 0, 0.2664]], "relaxed_in": "r²SCAN", "starting_structure": "a calculated one, made by putting other elements into a structure from the Materials Project or the Crystallography Open Database and relaxing it with the learned potential PET-OMat"}, "ground_state": {"method": "r²SCAN", "program": "our DFT code", "energy_above_hull_meV_per_atom": 0, "magnetic_order": "none"}, "notes_on_the_results": {"notes": ["Within 1.5 eV of the Fermi level the density of states, per eV and atom and averaged over about 0.1 eV, is highest (0.64) at the upper end of that range. Within 1.5 eV of the Fermi level it is lowest (0.19) at −0.80 eV."]}, "run_times": {"this_property": ["Our DFT code, r²SCAN single point with density of states (13 atoms, 10×10×10 k-mesh, 18×18×18 k-mesh for the density of states): 53 s on 16 vCPUs (Intel Xeon)."]}}